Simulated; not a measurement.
{"formula": "KPu2O7", "space_group": "Cmmm", "property": "magnetic ground state among collinear orders", "method": {"name": "r²SCAN", "program": "dft", "known_error": "On compounds of Ce, Yb and the actinides in our tests, it told rightly whether a magnet has a net moment or is an antiferromagnet in 29 of 41, and gave moments to 30 of 43 that have no magnetic order."}, "notes": ["The moments are spins alone, and a site's is that within a sphere whose radius is about 0.4 of its atom's shortest bond.", "A label such as O1 counts that element's sites, in the structure's order.", "The values with spin–orbit coupling rest on a further run, with no atom moved and the spins started along c. All the others leave it out. A small change in an actinide's spin doesn't show that the coupling matters little.", "The polarisation is averaged over about 0.1 eV.", "A partly filled 5f shell has several states in r²SCAN, and a calculation can end in one that is up to 0.1 eV per atom above the lowest, with another gap and another ranking of the magnetic orders.", "The moments on plutonium are the spins alone, without the orbital moment, which opposes the spin and is usually as large or larger. The real moments on plutonium, and their order, may be quite different, or they may vanish.", "r²SCAN can give a metal moments that are too large, or that the real one lacks, and can choose the wrong order."], "caution": "Some of these results are doubtful; see the notes after them.", "structure": {"cell": {"a": 6.197, "b": 12.889, "c": 4.142}, "sites": [["K", "2a", 0, 0, 0], ["Pu", "4j", 0, 0.3387, 0.5], ["O", "2c", 0.5, 0, 0.5], ["O", "4i", 0, 0.3353, 0], ["O", "8q", 0.2063, 0.153, 0.5]], "relaxed_in": "r²SCAN", "starting_structure": "a calculated one from the Alexandria database"}, "values": {"magnetic_order": "ferromagnetic", "kind_of_order_is_decided_in_this_method": true, "net_moment_μB_per_formula_unit": 3.0, "magnetisation_T": 0.21, "site_moments_μB": {"Pu": 1.43, "O1": -0.11, "O2": -0.11, "O3": -0.1}, "spin_polarisation_at_fermi_level_percent": 100, "whole_band_gap_of_the_insulating_spin_eV": 1.25, "with_spin_orbit": {"sizes_of_spin_moments_μB": {"Pu": 1.24}, "net_spin_moment_μB_per_formula_unit": 2.69}, "without_it_on_the_same_k_points": {"sizes_of_spin_moments_μB": {"Pu": 1.43}, "net_spin_moment_μB_per_formula_unit": 3.0}, "list_of_orders": [{"order": "spins opposed in none of the Pu–Pu pairs at 3.84 Å and 2/3 at 4.14 Å", "energy_meV_per_magnetic_atom": -20}, {"order": "spins opposed in half of the Pu–Pu pairs at 3.84 Å and 2/3 at 4.14 Å", "energy_meV_per_magnetic_atom": -19.6}, {"order": "spins opposed in all of the Pu–Pu pairs at 3.84 Å and 2/3 at 4.14 Å", "energy_meV_per_magnetic_atom": -17.5}, {"order": "spins opposed in half of the Pu–Pu pairs at 3.84 Å and 1/3 at 4.14 Å", "energy_meV_per_magnetic_atom": -5.0}, {"order": "parallel spins", "energy_meV_per_magnetic_atom": 0}, {"order": "spins opposed in half of the Pu–Pu pairs at 3.84 Å and all at 4.14 Å", "energy_meV_per_magnetic_atom": 61}]}, "ground_state": {"method": "r²SCAN", "program": "dft", "energy_above_hull_meV_per_atom": 160}, "notes_on_the_results": {"notes": ["By their coarse meshes of k-points, the list's energies can be several meV off.", "The pairs that O bridges at over 140° are Pu–O–Pu at 4.14 Å (178°) and 4.16 Å (180°).", "This is the lowest state found from 13 collinear starts. The list's distances and energies, per Pu, are from rougher runs with fewer k-points, on the structure relaxed from parallel spins. With the two compared states relaxed and with the full k-points, the best other state lies 7.1 meV per Pu higher. The gap depends on the magnetic order: on the k-points of the final runs in r²SCAN, an order with opposed spins at +7.1 meV per Pu has a gap of about 0.3 eV, where the given order has none. The list leaves out further states, from −4.2 up.", "The list's differences are far larger than the final runs', so its states probably have other fillings of the orbitals, and those differences aren't couplings of the spins.", "It is a half-metal, with its gap in the minority spin. r²SCAN puts the filled 5f levels of plutonium too high and the empty ones too low, which can close a gap, and then makes its magnetic order and spin polarisation unreliable. Such salts are usually insulators, so the real crystal may well have a gap."]}}